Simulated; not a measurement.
{"material": "A free film of cubic (fluorite, Fm-3m) CeO2 with (110) faces, 8 layers of cations thick, at its crystal's own lattice, with 2 × (NH3 taken up) on each face of the cell", "series": ["A free film of cubic (fluorite, Fm-3m) CeO2 with (110) faces, 8 layers of cations thick, at its crystal's own lattice, with both faces ended alike. What changes is the ending.", "A free film of cubic (fluorite, Fm-3m) CeO2 with (110) faces, 8 layers of cations thick, at its crystal's own lattice, with n × (NH3 taken up) on each face of the cell. What changes is the number n."], "method": "Plane-wave PAW DFT in VASP 6.6.1, with static nuclei and a 600 eV cutoff, on a neutral periodic film of Ce16O32H12N4 with 14 Å of vacuum and a dipole correction. It was cut from the crystal's r²SCAN+rVV10 structure (indexed on a cell of 5.427, 5.427 and 5.427 Å at 90.0°, 90.0° and 90.0°), with a face of 5.427 × 7.675 Å at 90.0°. Energies are on a 2×1 k-mesh that is shifted off Γ. Levels are on a 2×2 one with Γ, which can miss a band's edge, and so are HSE06's energies, as differences from r²SCAN+rVV10's. One-shot HSE06 is HSE06's energy and levels on r²SCAN+rVV10's orbitals, without self-consistency. There is no vibrational energy, substrate or electrode. The learned potential PET-MAD, with an electrostatic term of ours, relaxed 603 arrangements of a face on 1 cut of the crystal, with the inside held, and then 48 whole films. With its steps, r²SCAN+rVV10 relaxed 4 structures, and this is the lowest that keeps the phase. The others ended +0.03, +0.03 and +0.03 eV from it. No larger cell was searched, and no other phase unless the film fell into it. Every atom was free, with no symmetry. The other functionals' values are single points on that structure and on its crystal's. By our own marks, a film keeps its phase if at most a twentieth of its middle layers' bonds break, as few are new, and as vectors they lie within 0.35 Å of the crystal's on average. A bond that moves by over 1.2 Å counts as broken.", "known_errors": ["r²SCAN+rVV10's adsorption energies of water, with no vibrations, against 10 heats measured on oxides' powders: 39% off on average (our mark is 25%), and 10 are too large in size; the changes between them are 59% off (mark 50%), and 26 of 33 go the right way. This missed our marks.", "r²SCAN+rVV10's adsorption energies of water and ammonia, with no vibrations, against 6 from thermal desorption off single faces of TiO2 and MgO: 24% off on average (our mark is 25%), and 5 are too large in size; the changes between them are 40% off (mark 50%), and 6 of 6 go the right way. This met our marks.", "r²SCAN+rVV10's surface energies with water, against 7 measured on powders: 62% off on average (our mark is 25%), and 0 are too large in size; the changes between them are 92% off (mark 50%), and 13 of 17 go the right way. This missed our marks.", "The crystals' ionisation energies in HSE06, one-shot or self-consistent, against 9 from photoemission on oxides and GaN: 7% off on average (our mark is 10%), and 3 are too large in size; the changes between them are 71% off (mark 50%), and 24 of 27 go the right way. This missed our marks.", "A search with twice the effort, from another seed, found a lower form, by over 0.02 J/m², in 3 of 34 films with an ending or moved ions that keep their phase. The largest gain was 0.09 J/m², or 8% of their mean surface energy.", "The records give the forms so found, but a film with no such start may have missed as much.", "With hydrogen on the faces, the levels depend on which of several nearly tied arrangements is lowest. In 33 of our first 94 watered films with several forms, those within 0.1 eV of each other differed by over 0.5 eV in the vacuum's step, and by up to 1.9 eV, or 30% of an ionisation energy.", "In PBEsol, Quantum ESPRESSO's energies for each area differ from VASP's by 1.1% on average, in 82 of our bare films.", "On average over the 20 of our bare CeO2 films that had both, one-shot HSE06 differs from self-consistent HSE06 by 1.1% in the energy for each area, -0.05 eV (-0.7%) in the ionisation energy and +1.02 eV (+32.1%) in the gap."], "thickness_at_the_crystal's_density_nm": 1.53, "r²SCAN+rVV10_phase": "Of the 96 bonds that its middle has as cut, it has broken 0, and it has made 0 new. As vectors they lie 0.05 Å from the crystal's. The coordination there is 8.0. So it keeps its phase.", "energies": {"about": "The film's energy over that of its crystal and the gases, for the area of its two faces, so it's their mean. The cell takes up 4 NH3, as free molecules at 0 K.", "surface_energy_J_per_m2": {"r²SCAN+rVV10": 0.789, "r²SCAN": 0.685, "PBEsol": 0.637, "LDA": 0.611, "one-shot HSE06": 0.709, "spread_as_percent_of_the_main_value": 23}, "the_compound's_usual_phase": "cubic (fluorite, Fm-3m)", "the_film's_energy_over_that_phase's_crystal_and_the_gases_meV_per_cation": {"r²SCAN+rVV10": 256.5, "r²SCAN": 222.6, "PBEsol": 207.0, "LDA": 198.6, "one-shot HSE06": 230.2}, "coverage": "4.80 × (NH3 taken up) per nm²", "energy_of_the_change_from_the_bare_film_eV": {"for": "each (NH3 taken up)", "r²SCAN+rVV10": -0.839, "r²SCAN": -0.692, "PBEsol": -0.672, "LDA": -0.949, "one-shot HSE06": -0.59, "methods_agree_on_the_sign": "yes"}}, "r²SCAN+rVV10_stress": {"about": "The film's stress beyond its crystal's, as the mean of its two faces. It's positive where a face would shrink, and x is along the cell's first axis.", "surface_stress_N_per_m": {"xx": -0.32, "yy": 2.37, "xy": 0.0}}, "levels_eV": {"the_top's_vacuum_over_the_bottom's": {"r²SCAN+rVV10": -0.01, "r²SCAN": -0.01, "PBEsol": -0.01, "LDA": -0.01}, "about_the_edges": "Against the vacuum beside each face. The film's own edges are its last filled and first empty levels, wherever in the film they lie. The crystal's edges are those of the bulk, placed by the mean potential at the middle layers' cations, so they leave out surface states and confinement.", "the_film's_own_edges": {"r²SCAN+rVV10": {"top": {"ionisation_energy": 4.19, "electron_affinity": 2.26}, "bottom": {"ionisation_energy": 4.2, "electron_affinity": 2.27}, "gap": 1.93}, "one-shot HSE06": {"top": {"ionisation_energy": 4.77, "electron_affinity": 0.53}, "bottom": {"ionisation_energy": 4.78, "electron_affinity": 0.54}, "gap": 4.24}}, "the_crystal's_edges": {"r²SCAN+rVV10": {"top": {"ionisation_energy": 4.46, "electron_affinity": 2.27}, "bottom": {"ionisation_energy": 4.46, "electron_affinity": 2.28}, "gap": 2.18}, "one-shot HSE06": {"top": {"ionisation_energy": 4.98, "electron_affinity": 0.55}, "bottom": {"ionisation_energy": 4.99, "electron_affinity": 0.55}, "gap": 4.44}}, "change_in_the_crystal's_ionisation_energy_from_the_bare_film_as_the_faces'_mean": {"r²SCAN+rVV10": -1.05, "one-shot HSE06": -1.05, "methods_agree_on_the_sign": "yes"}}, "r²SCAN+rVV10_structure": {"about": "Coordinations are Hoppe's effective ones, with their weighted bond lengths. An anion's charge is Bader's, with its hydrogens'. A face's anions are those down to 1.2 Å under its outer layer of cations.", "space_group_within_0.05_A": "P-1", "its_cut_leaves_two_like_faces": true, "the_crystal": {"coordination": 8.0, "bond_A": 2.35, "bader_charge_e": 2.38, "anions": ["8 O on 4 cations at 2.35 Å, -1.19 e"]}, "layers_of_cations_from_the_top": {"coordination": [6.0, 8.0, 7.9, 8.0, 8.0, 7.9, 8.0, 6.0], "bond_A": [2.287, 2.353, 2.347, 2.35, 2.35, 2.347, 2.353, 2.287], "bader_charge_e": [2.33, 2.38, 2.38, 2.38, 2.38, 2.38, 2.38, 2.33]}, "spacings_between_them_A": [1.724, 2.017, 1.871, 1.956, 1.871, 2.017, 1.724], "their_changes_from_the_crystal's_percent": [-10.2, 5.1, -2.5, 1.9, -2.5, 5.1, -10.1], "each_face's_anions_and_any_foreign_ones_inside": {"top": ["2 NH3 on 1 cation at 2.74 Å, +0.02 e", "4 O on 3 cations at 2.32 Å, -1.17 e"], "bottom": ["2 NH3 on 1 cation at 2.74 Å, +0.02 e", "4 O on 3 cations at 2.32 Å, -1.17 e"]}, "cell_A": [[5.427, 0.0, 0.0], [0.0, 7.675, 0.0], [0.0, 0.0, 33.4]], "fractional_positions": {"H": "0.1643 0.7510 0.7904; 0.8397 0.2522 0.7899; 0.0932 0.8592 0.7490; 0.0945 0.6443 0.7488; 0.9077 0.1445 0.7483; 0.9084 0.3595 0.7483; 0.5877 0.8954 0.2517; 0.5894 0.1103 0.2517; 0.4052 0.3953 0.2513; 0.4035 0.6103 0.2510; 0.6560 0.0023 0.2100; 0.3352 0.5013 0.2096", "N": "0.1799 0.7518 0.7602; 0.8225 0.2522 0.7597; 0.6739 0.0024 0.2402; 0.3186 0.5021 0.2397", "O": "0.2567 0.4855 0.7007; 0.7404 0.9856 0.7006; 0.2571 0.0184 0.7006; 0.7400 0.5185 0.7005; 0.7477 0.2518 0.6453; 0.2498 0.7518 0.6453; 0.2484 0.2523 0.6418; 0.7492 0.7523 0.6417; 0.2487 0.9982 0.5864; 0.7487 0.4982 0.5864; 0.2490 0.5058 0.5861; 0.7484 0.0059 0.5861; 0.2484 0.2512 0.5290; 0.7489 0.7512 0.5290; 0.2489 0.7530 0.5282; 0.7484 0.2530 0.5281; 0.7488 0.0013 0.4717; 0.2484 0.5012 0.4717; 0.7484 0.5031 0.4709; 0.2488 0.0030 0.4709; 0.7488 0.2484 0.4137; 0.2483 0.7484 0.4137; 0.7485 0.7561 0.4135; 0.2485 0.2561 0.4135; 0.7479 0.5020 0.3581; 0.2488 0.0019 0.3581; 0.7494 0.0027 0.3545; 0.2473 0.5026 0.3545; 0.7569 0.7360 0.2994; 0.2400 0.2359 0.2993; 0.7567 0.2690 0.2992; 0.2402 0.7690 0.2991", "Ce": "0.4938 0.2521 0.6973; 0.5038 0.7521 0.6972; 0.9988 0.0021 0.6456; 0.9987 0.5021 0.6456; 0.4983 0.2521 0.5852; 0.4990 0.7521 0.5852; 0.9984 0.0021 0.5292; 0.9988 0.5021 0.5292; 0.4987 0.2522 0.4707; 0.4984 0.7522 0.4707; 0.9981 0.5022 0.4146; 0.9988 0.0022 0.4146; 0.4984 0.2523 0.3543; 0.4985 0.7523 0.3542; 0.9934 0.5023 0.3026; 0.0032 0.0024 0.3026"}}, "run_times": ["a crystal's r²SCAN+rVV10 relaxation in VASP, with steps from PET-MAD (12 atoms): 352 s on 16 vCPUs (AMD EPYC).", "a search of the faces with the learned potential PET-MAD, 5 runs (48 to 64 atoms): 314 to 824 s each on 16 vCPUs (AMD EPYC, Intel Xeon).", "a film's r²SCAN+rVV10 relaxation in VASP, with steps from PET-MAD, 11 runs (48 to 64 atoms): 707 to 2,345 s each on 16 vCPUs (AMD EPYC, Intel Xeon).", "relaxations with the learned potential PET-MAD, 2 runs (48 to 64 atoms): 30 to 60 s each on 8 vCPUs (AMD EPYC, Intel Xeon).", "a film's single points in VASP, in r²SCAN+rVV10, r²SCAN, PBEsol and the LDA, with Bader's charges by critic2, 2 runs (48 to 64 atoms): 1,208 to 1,716 s each on 16 vCPUs (AMD EPYC).", "a film's one-shot HSE06 single point in VASP, after one in r²SCAN+rVV10, 2 runs (48 to 64 atoms): 987 to 1,425 s each on 16 vCPUs (AMD EPYC).", "a crystal's single points in VASP, in r²SCAN+rVV10, r²SCAN, PBEsol and the LDA, with Bader's charges by critic2 (12 atoms): 156 s on 8 vCPUs (AMD EPYC).", "a crystal's one-shot HSE06 single point in VASP, after one in r²SCAN+rVV10, 2 runs (12 atoms): 147 to 158 s each on 8 vCPUs (AMD EPYC).", "a crystal's single points in VASP, in r²SCAN+rVV10, r²SCAN, PBEsol and the LDA, with Bader's charges by critic2 (12 atoms): 230 s on 16 vCPUs (AMD EPYC).", "a film's HSE06 single point in VASP, after one in r²SCAN+rVV10 (48 atoms): 6,214 s on 32 vCPUs (Intel Xeon).", "a crystal's HSE06 single point in VASP, after one in r²SCAN+rVV10 (12 atoms): 1,293 s on 16 vCPUs (AMD EPYC).", "a molecule's r²SCAN+rVV10 relaxation in VASP, and its single points in the other functionals (4 atoms): 344 s on 16 vCPUs (Intel Xeon)."]}